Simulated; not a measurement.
{"formula": "TiSn7O16", "space_group": "Immm", "property": "lattice thermal conductivity", "of": {"temperature_K": 300}, "method": {"name": "the phonons' Boltzmann equation with three-phonon, four-phonon and isotope scattering, and wave-like tunnelling between branches, on forces from r²SCAN", "program": "The DFT code, phono3py 4.13 and FourPhonon 1.3, with our own scripts for the force constants", "known_error": "In our test of r²SCAN near 300 K on 44 crystals that are bonded in three dimensions, it lay typically 13% above single crystals' measured values and 50% above polycrystals', and one in ten was off by a factor of 2."}, "notes": ["The conductivity is the ordered model's. Scattering by disorder is left out, so the disordered alloy's may be several times lower, above all where it mixes unlike masses.", "The conductivity is a mean over directions, for the perfect lattice as it is at 0 K, whether or not that survives to this temperature.", "The force constants were fitted to the forces in 58 randomly displaced supercells, with Born charges found by perturbation theory with r²SCAN.", "The strongest bonds set the cubic forces' share, which says little of a loosely held atom.", "The carriers' medians are weighted by the heat that each mode carries, and that of the free path needn't be the product of the other two. These medians follow whichever modes still carry the heat, so more scattering can raise them.", "Branches are counted from the lowest at each wavevector.", "The phonons' mesh has 294 wavevectors, and a listed mode's share of the heat is that of all its equivalent wavevectors together. The modes nearest Γ also stand for the longer waves that the mesh misses, so their shares, and those of the lowest frequencies, depend on the mesh.", "Tunnelling between branches is in the conductivity, and is left out of the shares of the heat and of the medians. Tunnelling isn't calculated again for any figure in grains, with one isotope or without four-phonon scattering.", "The grains' walls are taken to scatter every phonon.", "This cell is nearly made up of copies of a smaller one, whose branches it folds together, so tunnelling's share isn't settled. In our test, on structures that a learned potential relaxed and with its forces, practically pure MgO, Si and AlN in cells of 16 to 64 atoms got 11 to 25% less conductivity than in their own cells, and up to 22% of it counted as tunnelling, against under 1%.", "Wavevectors q are in the reciprocal axes of the conventional cell.", "The values leave out spin–orbit coupling.", "The remaining notes are on the crystal's structure and ground state.", "The gap in r²SCAN is typically 20 to 30% too narrow, by our tests."], "values": {"conductivity_W_per_m_K": 23, "conductivity_by_axis_W_per_m_K": {"a": 24, "b": 22, "c": 25}, "isotopically_pure_conductivity_W_per_m_K": 24, "conductivity_in_100_nm_grains_W_per_m_K": 13, "lattice_thermal_diffusivity_mm2_per_s": 9.1, "isochoric_heat_capacity_MJ_per_m3_K": 2.59, "heat_carriers": {"median_free_path_nm": 73, "median_speed_km_per_s": 3.6, "median_lifetime_ps": 20, "percent_of_heat_capacity_that_carries_half_the_heat": 1.3}, "frequency_below_which_heat_is_carried_cm-1": {"50%": 85, "90%": 189}, "percent_of_heat_by_frequency_cm-1": {"0 to 50": 20, "50 to 75": 22, "75 to 100": 21, "100 to 125": 12, "125 to 150": 7, "150 to 175": 6, "175 to 200": 4, "200 to 225": 3, "225 to 250": 1, "over 250": 5}, "percent_of_heat_by_branch": {"1": 27, "2": 21, "3": 18, "4": 3, "5": 3, "6": 2, "7 to 72": 26}, "modes_that_carry_the_most_heat": [{"branch": 3, "at": "q = (0, 0, 1/3)", "equivalent_wavevectors": 2, "frequency_cm-1": 71, "speed_km_per_s": 7.9, "lifetime_ps": 58, "percent_of_heat": 3.4}, {"branch": 2, "at": "q = (1/7, 0, 0)", "equivalent_wavevectors": 2, "frequency_cm-1": 28, "speed_km_per_s": 3.9, "lifetime_ps": 230, "percent_of_heat": 2.5}, {"branch": 3, "at": "q = (1/7, 1/7, 1/3)", "equivalent_wavevectors": 8, "frequency_cm-1": 95, "speed_km_per_s": 6.6, "lifetime_ps": 22, "percent_of_heat": 2.3}, {"branch": 1, "at": "q = (1/7, 1/7, 1/3)", "equivalent_wavevectors": 8, "frequency_cm-1": 49, "speed_km_per_s": 3.6, "lifetime_ps": 63, "percent_of_heat": 2.0}, {"branch": 3, "at": "q = (1/7, 0, 1/3)", "equivalent_wavevectors": 4, "frequency_cm-1": 86, "speed_km_per_s": 7.3, "lifetime_ps": 26, "percent_of_heat": 2.0}, {"branch": 2, "at": "q = (0, 0, 1/3)", "equivalent_wavevectors": 2, "frequency_cm-1": 34, "speed_km_per_s": 3.8, "lifetime_ps": 140, "percent_of_heat": 2.0}, {"branch": 1, "at": "q = (1/7, 1/7, 0)", "equivalent_wavevectors": 4, "frequency_cm-1": 39, "speed_km_per_s": 3.8, "lifetime_ps": 110, "percent_of_heat": 1.9}, {"branch": 3, "at": "q = (0, 1/7, 1/3)", "equivalent_wavevectors": 4, "frequency_cm-1": 85, "speed_km_per_s": 7.3, "lifetime_ps": 25, "percent_of_heat": 1.9}], "heat_capacity_weighted_anharmonic_linewidth_percent_of_frequency": 1.0, "cubic_forces_at_classical_thermal_displacements_percent_of_harmonic": 13, "four_phonon_percent_of_heat_carrying_phonons_scattering": 4, "tunnelling_percent_of_conductivity": null}, "structure": {"cell": {"a": 6.7, "b": 6.708, "c": 12.692}, "sites": [["Ti", "2a", 0, 0, 0], ["Sn", "2c", 0.5, 0.5, 0], ["Sn", "4i", 0, 0, 0.2474], ["Sn", "4j", 0.5, 0, 0.1236], ["Sn", "4j", 0.5, 0, 0.3757], ["O", "4e", 0.2988, 0, 0], ["O", "4f", 0.1955, 0.5, 0], ["O", "8l", 0, 0.1904, 0.1189], ["O", "8l", 0, 0.1944, 0.374], ["O", "8m", 0.3058, 0, 0.2499]], "relaxed_in": "r²SCAN", "starting_structure": "an ordered model of a disordered alloy, made by putting other elements into a structure from the Materials Project or the Crystallography Open Database and relaxing it with the learned potential PET-OMat"}, "ground_state": {"method": "r²SCAN", "program": "dft", "energy_above_hull_meV_per_atom": 15, "magnetic_order": "none"}, "notes_on_the_results": {"notes": ["The conductivity would be 4% higher without four-phonon scattering, and 1% higher in the relaxation-time approximation.", "Our own correction for the longest sound waves, which phono3py's mesh samples poorly, gives 13% of the conductivity.", "A separate calculation of its harmonic spectrum, by frozen waves, found no imaginary mode at its own wavevectors."]}, "run_times": {"this_property": ["Drawing of randomly displaced supercells: 3 s on 4 vCPUs (AMD EPYC).", "r²SCAN single point, 38 runs: from 9 s (120 atoms, 2 k-points) to 35 s (120 atoms, 9 k-points) on 16 vCPUs (AMD EPYC), summing to 9.6 min.", "r²SCAN single point, 24 runs: from 13 s (72 atoms, 2 k-points) to 27 s (96 atoms, 2 k-points) on 4 vCPUs (AMD EPYC), summing to 8.9 min.", "r²SCAN DFPT permittivity and Born charges with their ground state (24 atoms, 72 k-points, further k-points of its own for the field's response): 33 s on 16 vCPUs (AMD EPYC).", "phono3py and FourPhonon, phonon Boltzmann transport with three-phonon scattering and randomly sampled four-phonon processes, after a fit of force constants to given forces (24 atoms, 294 three-phonon q-points): 5.2 min on 16 vCPUs (Intel Xeon).", "Together these used 4.7 vCPU-hours."]}}